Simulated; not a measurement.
{"step": "SiBrI* → SiBr* + I*", "face": "HfSi(210)", "about": "Part of a network of reactions for the thermal atomic layer deposition of HfSi on itself. The slab was cut from the crystal at rev-vdW-DF2's lattice (a = 6.878, b = 3.778, c = 5.234 Å), and is 6.0 Å thick, with its lowest 42% of atoms held and Si outermost. In rev-vdW-DF2 it had the lowest surface energy of 39 endings of 9 low-index faces that aren't polar, each in its smallest cell, at chemical potentials midway between those of the film's equilibria with its two neighbouring solids. In rev-vdW-DF2's tests of this slab with Cl, CO and an adatom, a finer k-mesh than the energies' moved an energy of adsorption by up to 0.004 eV (0.2%), a wider cell (where the site was the same) by 0.009 eV (0.5%), and more held layers by 0.07 eV (4.1%), where the percentages are of those energies' mean size.", "method": "Plane-wave PAW DFT in our DFT code. rev-vdW-DF2 made the structures and vibrations, from starts that learned potentials proposed, and r²SCAN+rVV10, optB88-vdW and RPBE are single points on those structures. optB88-vdW is close kin to rev-vdW-DF2, so their agreement shows little, and RPBE has no dispersion, so it binds large fragments too weakly. A star marks what is adsorbed. Each fragment is alone in its cell on a clean face, where a film that grows is crowded and rough. Energies are electronic, with no zero-point energy unless they say so. The slab is Hf24Si24, with its lowest 20 atoms held, in a cell of 1.07 nm² by 22.5 Å, with a dipole correction. Its k-mesh is 2×2 shifted for structures and 3×3 for energies, which are extrapolated from a Gaussian smearing of 0.2 eV. Each energy had a search for lower electronic states. rev-vdW-DF2's also tested for a magnet, and the other methods have spin only where it found one. Wavenumbers are with the slab held still, so by the reduced mass the stretch of a bond to one of its atoms is too low, by up to about half where that atom is much the lighter. Reactants and products are each at their lowest found, and apart, from runs that aren't among those timed here. Atoms count as bonded within 1.22 times the sum of their covalent radii plus 0.1 Å, and hollows of different stacking aren't told apart.", "search": "The learned potential PET-MAD began 18 scans and 40 guesses with the bonds half made, and refined the lowest, which it also tried at 24 other places. Another learned potential climbed from 32 copies of the lowest tops. DFT tried 4 of the lowest paths, and a lower one may exist. Moves between sites and conformers are taken to be faster than the step. One calculator jumped between all these structures, which is the likely cause of any warning on its trajectory's energy.", "known_errors": ["Against 15 barriers of small molecules on Ru, Rh, Ir and NiAl, derived from measurements (three are those of functionals that match molecular beams, one of them RPBE), the mean absolute error was 0.41 eV (46% of the mean size) in rev-vdW-DF2, 0.50 (55%) in r²SCAN+rVV10, 0.35 (39%) in optB88-vdW and 0.16 (18%) in RPBE. On average rev-vdW-DF2 put the 7 from the gas 0.56 eV (77%) too low, the 5 splittings on the surface 0.29 eV (31%) too low and the 3 recombinations 0.28 eV (22%) too high. In rev-vdW-DF2, 29 differences between them of over 0.2 eV (0.87 on average) were 58% off, and 86% had the right sign. So rev-vdW-DF2 missed our pass mark (0.2 eV and 25%, with differences under 50% off and 85% right in sign). RPBE met it. Trends between faces are barely tested. No measured case had a halogen, a precursor or a large ligand, or was on Mo or a silicide.", "A random 162 steps were searched again on PET-MAD alone, about three times as hard and from another seed. In rev-vdW-DF2 its top was over 0.1 eV lower (about 14% of a typical barrier) in 24, and that much higher in 11. Only 10 of the lower ones were converged saddles that lead to the products, and those were at most 0.5 eV lower.", "As a test of the program alone, VASP made r²SCAN+rVV10 single points on the same structures for 1099 steps of smaller fragments without spin. Its barriers differed from our DFT code's by a mean 0.004 eV (0.6% of their mean size), and by at most 0.03."], "outcome": "The top is a saddle that was converged on DFT's forces, with a negative curvature along its mode. DFT relaxations from its two sides gave the structures before and after it. Those could stop at 0.05 eV/Å, so either may be a shelf and no true minimum.", "top_above_the_reactants_eV": {"rev-vdW-DF2": 0.13, "r²SCAN+rVV10": 0.18, "optB88-vdW": 0.1, "RPBE": 0.14, "range": "0.08 eV, 58% of their mean size (0.08 eV without RPBE)"}, "reaction_energy_eV": {"rev-vdW-DF2": -0.11, "r²SCAN+rVV10": -0.14, "optB88-vdW": -0.17, "RPBE": -0.23, "range": "0.12 eV, 74% of their mean size (0.06 eV without RPBE)", "signs": "agree"}, "rates": {"about": "By transition-state theory, at kT/h over the highest in free energy of the top and the two sides, with no tunnelling, diffusion or count of equivalent paths. Where two fragments meet, a constant is per site, and is to be multiplied by both coverages. The adsorbate's atoms vibrate harmonically on a rigid slab, with imaginary modes and those under 50 cm⁻¹ raised to that, which understates the entropy of what is loosely bound.", "°C": [200, 300, 400], "forward": {"rev-vdW-DF2_zero_point_change_to_the_top_eV": -0.01, "rev-vdW-DF2_prefactor_over_the_top_at_300_°C_per_s": "3.4e+12", "log10_rate_constant_per_s": {"rev-vdW-DF2": [11.2, 11.4, 11.6], "r²SCAN+rVV10": [10.7, 11.0, 11.3], "optB88-vdW": [11.5, 11.7, 11.9], "RPBE": [11.1, 11.4, 11.6], "range": [0.8, 0.7, 0.6], "range_without_RPBE": [0.8, 0.7, 0.6]}}, "backward": {"rev-vdW-DF2_zero_point_change_to_the_top_eV": -0.01, "rev-vdW-DF2_prefactor_over_the_top_at_300_°C_per_s": "4.9e+12", "log10_rate_constant_per_s": {"rev-vdW-DF2": [10.2, 10.7, 11.0], "r²SCAN+rVV10": [9.4, 10.0, 10.4], "optB88-vdW": [10.0, 10.4, 10.8], "RPBE": [8.9, 9.6, 10.0], "range": [1.3, 1.1, 1.0], "range_without_RPBE": [0.8, 0.7, 0.6]}}}, "in_rev-vdW-DF2": {"apart": {"SiBrI*": "Br to 1 Hf; Si to 2 Hf; I to 1 Hf", "I*": "I to 1 Hf", "SiBr*": "Si to 2 Hf and 1 Si; Br to 1 Hf"}, "along_the_path": {"before": {"eV_against_the_top_on_the_structures_mesh": -0.12, "parting_Si2–I3_Å": 2.7, "bonded": "Br to 1 Hf; Si to 2 Hf; I to 1 Hf"}, "top": {"eV_against_the_top_on_the_structures_mesh": 0.0, "parting_Si2–I3_Å": 3.35, "bonded": "Br to 1 Hf; Si to 2 Hf; I to 1 Hf"}, "after": {"eV_against_the_top_on_the_structures_mesh": -0.26, "parting_Si2–I3_Å": 4.78, "bonded": "Br to 1 Hf; Si to 2 Hf and 1 Si; I to 1 Hf"}}, "at_the_top": {"bonds_to_the_slab_Å": {"Br1–Hf(s)": [2.72], "Si2–Hf(s)": [2.62, 3.14], "I3–Hf(s)": [2.83]}, "own_bonds_Å": {"Br1–Si2": 2.41}, "bader_charge_e": -0.83, "bader_charges_e": {"Br1": -0.57, "Si2": 0.25, "I3": -0.5}, "work_function_eV": {"clean": 4.4, "with_it": 4.76}, "d_band_centre_of_the_bonded_atoms_when_clean_eV": 1.4, "largest_move_of_a_slab_atom_Å": 0.23, "wavenumbers_cm-1": "98i 28 39 51 82 117 124 176 308", "structure_Å": "Br1 0.00 0.00 2.37; Si2 0.78 2.15 1.60; I3 -1.88 3.93 2.60; Hf(s) 0.38 -0.32 -0.30; Hf(s) 1.05 2.90 -0.89; Hf(s) -1.97 4.30 -0.20"}}, "run_times": ["a search for a fragment's poses with the learned potential PET-MAD (51 atoms): 227 s on 16 vCPUs (AMD EPYC).", "a search for a step's saddles with the learned potential PET-MAD (51 atoms): 362 s on 16 vCPUs (Intel Xeon).", "rev-vdW-DF2 search for a saddle and its ends in our DFT code, with the learned potential PET-MAD choosing the steps, 2 runs (51 atoms): 171 to 701 s each on 16 vCPUs (AMD EPYC, Intel Xeon).", "rev-vdW-DF2 relaxation of a slab in our DFT code (48 atoms): 69 s on 16 vCPUs (Intel Xeon).", "rev-vdW-DF2 single point on a slab in our DFT code, with a search for lower electronic states, 3 runs (48 to 51 atoms): 25 to 248 s each on 16 vCPUs (AMD EPYC, Intel Xeon).", "r²SCAN+rVV10 single point on a slab in our DFT code, with a search for lower electronic states, 2 runs (48 to 51 atoms): 90 to 131 s each on 16 vCPUs (AMD EPYC, Intel Xeon).", "optB88-vdW single point on a slab in our DFT code, with a search for lower electronic states, 2 runs (48 to 51 atoms): 50 to 98 s each on 16 vCPUs (AMD EPYC, Intel Xeon).", "RPBE single point on a slab in our DFT code, with a search for lower electronic states, 2 runs (48 to 51 atoms): 24 to 48 s each on 16 vCPUs (AMD EPYC, Intel Xeon).", "searches for saddles and their ends with a learned potential, and not DFT (51 atoms): 17 s on one shared H100.", "rev-vdW-DF2 force constants of an adsorbate by finite differences in our DFT code (51 atoms): 230 s on 16 vCPUs (Intel Xeon)."]}